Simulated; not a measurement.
{"formula": "Ni5As4", "space_group": "C2/m", "property": "relaxed structure and formation energy", "method": {"name": "r²SCAN", "program": "dft", "known_error": "On compounds other than oxides and halides in our tests, it missed measured formation enthalpies by 0.06 eV per atom and volumes by 1.6% on average. Its competing phases and elements may have used any of our builds. Put on one zero, their energies agreed within 0.13 meV per atom in nine of ten, but about one magnetic run in fifty ended in another state."}, "notes": ["A learned potential took the relaxation's first steps, and DFT finished it. No distortion of lower symmetry was looked for, except any that an order of spins or orbitals brings, so the crystal may be unstable against one.", "The hull is built from a list of measured and predicted phases of these elements, in the same method. Most of those were relaxed by a learned potential and then loosely by DFT, which in a few left the potential's cell as it was.", "In our tests the cohesive energies of 22 transition metals missed by 0.4 eV per atom on average, and a compound carries its elements' errors in proportion.", "The states at the Fermi level are averaged over about 0.1 eV.", "A label such as Ni1 counts that element's sites, in the structure's order.", "The formation energy is relative to ferromagnetic fcc Ni and black As (not its usual form)."], "structure": {"cell": {"a": 12.163, "b": 3.521, "c": 8.128, "beta": 131.78}, "sites": [["Ni", "2a", 0, 0, 0], ["Ni", "4i", 0.3054, 0, 0.9055], ["Ni", "4i", 0.4204, 0, 0.7152], ["As", "4i", 0.0753, 0, 0.7923], ["As", "4i", 0.2495, 0, 0.3343]], "relaxed_in": "r²SCAN", "before_relaxation": {"source": "a calculated one from the Alexandria database", "space_group": "C2/m", "cell": {"a": 12.081, "b": 3.588, "c": 7.604, "beta": 128.9}, "sites": [["Ni", "2a", 0, 0, 0], ["Ni", "4i", 0.3031, 0, 0.929], ["Ni", "4i", 0.4191, 0, 0.7126], ["As", "4i", 0.0596, 0, 0.7444], ["As", "4i", 0.2431, 0, 0.3199]]}}, "values": {"formation_energy_eV_per_atom": -0.209, "energy_above_hull_meV_per_atom": 98, "cohesive_energy_eV_per_atom": 4.07, "band_gap_eV": 0.0, "states_at_fermi_level_per_eV_per_atom": 0.57, "unenhanced_sommerfeld_coefficient_mJ_per_K2_per_mol_of_atoms": 1.33, "density_g_per_cm3": 7.59, "volume_Å3_per_atom": 14.42, "magnetic_order": "none", "dimensions_of_bonding": 3, "is_polar": false, "nearest_neighbours_Å": {"Ni–As": 2.29}, "neighbours": {"Ni1": "4 As (2 at 2.37 and 2 at 2.40 Å) and 8 Ni (4 at 2.53 and 4 at 2.62 Å)", "Ni2": "5 As (1 at 2.29, 2 at 2.37 and 2 at 2.55 Å) and 4 Ni (2 at 2.62, 1 at 2.63 and 1 at 2.69 Å)", "Ni3": "5 As (1 at 2.31, 2 at 2.34 and 2 at 2.53 Å) and 4 Ni (2 at 2.53, 1 at 2.63 and 1 at 2.69 Å)", "As1": "6 Ni at 2.29 to 2.55 Å", "As2": "6 Ni (1 at 2.31, 3 at 2.37 and 2 at 2.53 Å)"}, "lowest_mixture_of_other_formulas": [{"formula": "Ni11As8", "space_group": "P4_12_12", "share_of_atoms": 0.905, "formation_energy_eV_per_atom": -0.309, "structure_is_from": "the Materials Project"}, {"formula": "NiAs2", "space_group": "Pnnm", "share_of_atoms": 0.095, "formation_energy_eV_per_atom": -0.28, "structure_is_from": "the Materials Project"}], "energy_above_that_mixture_meV_per_atom": 98}, "notes_on_the_results": {"notes": ["Through its 4 As, Ni1 shares edges with 8 Ni, and corners with 4 Ni (Ni–As–Ni 131 to 149°). Through their 5 As, Ni2 and Ni3 each share edges with 8 Ni, and corners with 9 Ni (Ni–As–Ni 128 to 149°).", "Another structure of this formula, one built by analogy with a form of Ni₅P₄, in space group P6_3mc, lies 44 meV per atom below the crystal. That structure has a formation energy of −0.253 eV per atom and 13.7 Å³ per atom, and is listed with 36 atoms in its primitive cell. On its own mesh of k-points, that structure's gap is zero in r²SCAN.", "No lower state came from starting with parallel or opposed spins."]}, "run_times": {"relaxation_and_ground_state": ["The learned potential PET-OMat, first guess at the structure, which DFT may not use (9 atoms): 13 s on 4 vCPUs (AMD EPYC).", "r²SCAN single point, 5 runs (9 atoms): from 20 s (81 k-points, spin-polarised) to 31 s (288 k-points, light settings) on 4 vCPUs (Intel Xeon), summing to 2.2 min.", "r²SCAN single point, 8 runs: from 10 s (9 atoms, 288 k-points, spin-polarised, light settings) to 40 s (18 atoms, 144 k-points, spin-polarised, light settings) on 16 vCPUs, summing to 2.6 min.", "r²SCAN relaxation, 3 runs (9 atoms): from 9 s (288 k-points, 2 steps) to 26 s (648 k-points, 7 steps) on 16 vCPUs (Intel Xeon), summing to 60 s.", "r²SCAN single point with band energies (9 atoms, 375 k-points, bands at 414 k-points): 22 s on 16 vCPUs (Intel Xeon).", "Together these used 73 vCPU-minutes."]}}